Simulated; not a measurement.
{"material": "amorphous HfSiO₄", "defect": "interstitial O", "method": "These results are calculated by density functional theory, in the hybrid HSE06 unless a key names another functional. The film is modelled by 6 periodic cells, with no surface, which were chosen from 8 for a low energy, a wide gap and few dangling bonds. First the learned potential PET-MAD-S 1.6 quenched them from the melt at about 70 K/ps, with springs to keep hot anions from pairing. r²SCAN then aged each by keeping whichever of over 100 local disturbances lowered it, and r²SCAN+rVV10 relaxed it to zero stress. Plain r²SCAN then relaxed its atoms once more. Each site is a random hollow of a cell. The film only relaxes about the defect, and isn't melted or annealed with it. The search can move the defect by a bond or more, and to another place at each charge. Our plane-wave PAW DFT code relaxed each charge at fixed volume and spin, first in r²SCAN (500 eV) from distorted starts and from the neighbouring charges' structures, and then in HSE06 (450 eV) from the best of those, at Γ. Spin–orbit coupling and zero-point motion are left out. Charged cells have Kumagai and Oba's correction, and vertical levels that of Gake et al., both in our own code, with the film's dielectric constants from perturbation theory in r²SCAN, at Γ in one to three of its cells.", "known_error": "In our tests, mostly on vacancies, H and main-group guests in oxides and nitrides, a site's thermodynamic level in HSE06 moved by 0.05 eV in VASP at the same structures (root mean square), by 0.2 in a cell four times as large, and by 0.2 with 60% more starts, which moved a mean of six sites by 0.1. Most hardly moved, and a few by 1 eV or more. Those starts moved HSE06's vertical levels by 0.4 eV, and formation energies in both HSE06 and r²SCAN by 0.2, apart from two sites in Si₃N₄. Where we compared them, HSE06's gaps of such cells lay from about 1.5 eV under measured ones (SiO₂ and AlN) to about 1 over (Nb₂O₅), so whether a level near an edge is in a real film's gap isn't settled.", "check_against_measurements": "In HSE06, eleven vertical levels in amorphous oxides were 0.9 eV from measured absorption, photoemission and detrapping energies (root mean square), which misses our bar of 0.6, though an absorption also has the attraction that these leave out. The error in a change was 1.2 eV, against 2.1 for predicting none. HSE06's thermodynamic levels in two silicate glasses failed against redox potentials in melts: under 80% of pairs were in order, and changes were worse than predicting none. A melt compensates each charge and these cells don't, and the errors follow the defect's charge, by about 1 eV for each unit.", "definitions": "A level is the Fermi level at which two relaxed charges are equal in energy, whatever barrier lies between them. A vertical level keeps the atoms of its first charge, and has no attraction between electron and hole. Each method's edges are its own highest filled and lowest empty levels of the same cell with nothing added. They can be tail states, and they and the film's own traps can lie on the miscoordinated atoms that a fast quench leaves. U is the level at which a charge gains an electron less that at which it loses one. It is given only at sites where every carrier is on or beside the defect, so its mean needn't be the difference of the mean levels. A carrier counts as spread if under about half of it lies in a sphere of 15 atoms' volume. So small a cell can't hold a shallow, hydrogen-like state. A state with no unpaired electron is spin-restricted. Each method has its own state of each charge, which is the lowest that it found, except that one with a spread carrier has to be 0.7 eV lower to count, and one with a carrier trapped elsewhere 0.5 eV. Charges that weren't tried can be lower, as the film itself can trap further carriers. A bond is any contact within 0.45 Å of the covalent radii's sum that no third atom bridges at over 80°. Formation energies have the Fermi level at the method's own valence edge, and exchange atoms with O₂ molecules. They leave out what the glass itself gained, where undoing the defect shows a gain.", "charges_tried": ["+1", "0", "−1", "−2"], "sites": 6, "levels": [{"charges": "+1/0", "above_valence_edge_in_hse06_ev": {"mean": 1.12, "standard_deviation": 0.31, "sites": 6}, "below_conduction_edge_in_hse06_ev": {"mean": 4.82, "standard_deviation": 0.32, "sites": 6}, "above_valence_edge_by_site_in_hse06_ev": [1.15, 1.13, 0.82, 1.53, 1.38, 0.72], "above_valence_edge_in_r2scan_ev": {"mean": 0.26, "standard_deviation": 0.32, "sites": 6}}, {"charges": "0/−1", "above_valence_edge_in_hse06_ev": {"mean": 2.27, "standard_deviation": 0.3, "sites": 6}, "below_conduction_edge_in_hse06_ev": {"mean": 3.67, "standard_deviation": 0.29, "sites": 6}, "above_valence_edge_by_site_in_hse06_ev": [1.94, 2.6, 2.13, 2.64, 1.97, 2.33], "above_valence_edge_in_r2scan_ev": {"mean": 1.28, "standard_deviation": 0.3, "sites": 6}}, {"charges": "−1/−2", "above_valence_edge_in_hse06_ev": {"mean": 2.06, "standard_deviation": 0.29, "sites": 6}, "below_conduction_edge_in_hse06_ev": {"mean": 3.88, "standard_deviation": 0.25, "sites": 6}, "above_valence_edge_by_site_in_hse06_ev": [2.08, 2.29, 2.18, 2.03, 2.27, 1.5], "above_valence_edge_in_r2scan_ev": {"mean": 1.28, "standard_deviation": 0.32, "sites": 6}}, {"charges": "0/−2", "above_valence_edge_in_hse06_ev": {"mean": 2.16, "standard_deviation": 0.2, "sites": 6}, "below_conduction_edge_in_hse06_ev": {"mean": 3.78, "standard_deviation": 0.16, "sites": 6}, "above_valence_edge_by_site_in_hse06_ev": [2.01, 2.44, 2.16, 2.34, 2.12, 1.91], "above_valence_edge_in_r2scan_ev": {"mean": 1.28, "standard_deviation": 0.2, "sites": 6}}], "vertical_levels": [{"from_charge": "+1", "to_charge": "0", "above_valence_edge_in_hse06_ev": {"mean": 3.57, "standard_deviation": 0.61, "sites": 6}, "below_conduction_edge_in_hse06_ev": {"mean": 2.37, "standard_deviation": 0.61, "sites": 6}, "above_valence_edge_by_site_in_hse06_ev": [2.86, 3.08, 4.23, 3.37, 3.5, 4.36]}, {"from_charge": "0", "to_charge": "−1", "above_valence_edge_in_hse06_ev": {"mean": 6.21, "sites": 1}, "below_conduction_edge_in_hse06_ev": {"mean": -0.29, "sites": 1}, "above_valence_edge_by_site_in_hse06_ev": [null, null, null, null, 6.21, null], "notes_on_hse06": ["At 5 of the 6 sites there is no value, as a carrier lay away from the defect, the orbital nearest the gap wasn't the defect's, the changed state wasn't found on it, or a calculation failed. The mean leaves such sites out.", "At 1 of the 6 sites it lies within the conduction band."]}, {"from_charge": "−1", "to_charge": "0", "above_valence_edge_in_hse06_ev": {"mean": 0.1, "sites": 1}, "below_conduction_edge_in_hse06_ev": {"mean": 5.83, "sites": 1}, "above_valence_edge_by_site_in_hse06_ev": [null, null, null, 0.1, null, null], "notes_on_hse06": ["At 5 of the 6 sites there is no value, as a carrier lay away from the defect, the orbital nearest the gap wasn't the defect's, the changed state wasn't found on it, or a calculation failed. The mean leaves such sites out."]}, {"from_charge": "−1", "to_charge": "−2", "above_valence_edge_in_hse06_ev": {"mean": 4.35, "standard_deviation": 0.28, "sites": 6}, "below_conduction_edge_in_hse06_ev": {"mean": 1.59, "standard_deviation": 0.31, "sites": 6}, "above_valence_edge_by_site_in_hse06_ev": [4.04, 4.31, 4.06, 4.74, 4.34, 4.6]}, {"from_charge": "−2", "to_charge": "−1", "above_valence_edge_in_hse06_ev": {"mean": 0.54, "standard_deviation": 0.19, "sites": 4}, "below_conduction_edge_in_hse06_ev": {"mean": 5.42, "standard_deviation": 0.18, "sites": 4}, "above_valence_edge_by_site_in_hse06_ev": [0.58, 0.76, 0.51, null, 0.31, null], "notes_on_hse06": ["At 2 of the 6 sites there is no value, as a carrier lay away from the defect, the orbital nearest the gap wasn't the defect's, the changed state wasn't found on it, or a calculation failed. The mean leaves such sites out."]}], "u_by_charge_in_hse06_ev": {"0": {"mean": 1.15, "standard_deviation": 0.39, "sites": 6}, "−1": {"mean": -0.21, "standard_deviation": 0.45, "sites": 6}}, "states_in_hse06": [{"charge": "+1", "sites_by_where_its_carriers_lie": {"on or beside the defect": 6}, "sites_where_it_is_the_lowest_of_the_charges_tried_somewhere_in_the_gap": 6, "sites_by_unpaired_electrons": {"1": 6}, "sites_by_element_with_most_spin": {"O": 6}, "sites_with_a_new_bond_between_anions": {"O–O": 6}, "formation_energy_in_hse06_ev": {"mean": -0.25, "standard_deviation": 0.48, "sites": 6}, "formation_energy_in_r2scan_ev": {"mean": 0.44, "standard_deviation": 0.51, "sites": 6}}, {"charge": "0", "sites_by_where_its_carriers_lie": {"on or beside the defect": 6}, "sites_where_it_is_the_lowest_of_the_charges_tried_somewhere_in_the_gap": 6, "sites_by_unpaired_electrons": {"0": 6}, "sites_with_a_new_bond_between_anions": {"O–O": 6}, "formation_energy_in_hse06_ev": {"mean": 0.87, "standard_deviation": 0.35, "sites": 6}, "formation_energy_in_r2scan_ev": {"mean": 0.7, "standard_deviation": 0.33, "sites": 6}}, {"charge": "−1", "sites_by_where_its_carriers_lie": {"on or beside the defect": 6}, "sites_where_it_is_the_lowest_of_the_charges_tried_somewhere_in_the_gap": 3, "sites_by_unpaired_electrons": {"1": 6}, "sites_by_element_with_most_spin": {"O": 6}, "formation_energy_in_hse06_ev": {"mean": 3.14, "standard_deviation": 0.18, "sites": 6}, "formation_energy_in_r2scan_ev": {"mean": 1.98, "standard_deviation": 0.22, "sites": 6}}, {"charge": "−2", "sites_where_it_is_the_lowest_of_the_charges_tried_somewhere_in_the_gap": 6, "sites_by_unpaired_electrons": {"0": 6}, "formation_energy_in_hse06_ev": {"mean": 5.2, "standard_deviation": 0.3, "sites": 6}, "formation_energy_in_r2scan_ev": {"mean": 3.26, "standard_deviation": 0.32, "sites": 6}}], "film": {"cells": 6, "atoms_in_a_cell": {"Hf": 18, "O": 72, "Si": 18}, "atoms_of_all_its_cells_by_number_of_bonds_in_r2scan": {"Hf": {"5": 20, "6": 59, "7": 25, "8": 4}, "O": {"2": 219, "3": 196, "4": 17}, "Si": {"4": 107, "5": 1}}, "density_in_r2scan_rvv10_g_per_cm3": 5.42, "static_dielectric_constant_in_r2scan": 9.19, "electronic_dielectric_constant_in_r2scan": 3.09, "gap_in_hse06_ev": 5.94, "gap_in_r2scan_ev": 4.77, "cells_found_to_trap_one_hole_stably_with_nothing_added_in_hse06": "6 of 6", "level_of_that_hole_above_valence_edge_in_hse06_ev": {"mean": 0.82, "standard_deviation": 0.19, "sites": 6}, "cells_found_to_trap_one_electron_stably_with_nothing_added_in_hse06": "6 of 6", "level_of_that_electron_above_valence_edge_in_hse06_ev": {"mean": 5.36, "standard_deviation": 0.13, "sites": 6}}, "run_times": ["a batch of r²SCAN relaxations in our DFT code, 160 runs (108 to 109 atoms): 13 to 1,677 s each on 16 vCPUs (AMD EPYC, Intel Xeon).", "a batch of HSE06 relaxations in our DFT code, 54 runs (2 to 109 atoms): 22 to 734 s each on 16 vCPUs (AMD EPYC, Intel Xeon).", "a batch of HSE06 single points in our DFT code, 6 runs (109 atoms): 96 to 372 s each on 16 vCPUs (AMD EPYC)."]}